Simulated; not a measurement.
{"formula": "VPd4Pt", "space_group": "P2/m", "property": "altermagnetism and spin splitting", "method": {"name": "r²SCAN", "program": "dft", "known_error": "Its classing of a given order agreed with a second analysis for all 137 antiferromagnets in our tests, so it is as sure as the calculated order and structure."}, "notes": ["The values leave out spin–orbit coupling.", "The remaining notes are on the crystal's structure and ground state.", "r²SCAN can give a metal moments that are too large, or that the real one lacks, and can choose the wrong order."], "structure": {"cell": {"a": 4.76, "b": 2.774, "c": 6.707, "beta": 90.11}, "sites": [["V", "1a", 0, 0, 0], ["Pd", "2m", 0.3257, 0, 0.3273], ["Pd", "2n", 0.1648, 0.5, 0.6733], ["Pt", "1e", 0.5, 0.5, 0]], "relaxed_in": "r²SCAN", "starting_structure": "a calculated one from the Alexandria database"}, "values": {"is_altermagnet": false, "largest_spin_moment_within_a_sphere_μB": 1.62}, "ground_state": {"method": "r²SCAN", "program": "dft", "energy_above_hull_meV_per_atom": 44, "magnetic_order": "antiferromagnetic"}, "notes_on_the_results": {"notes": ["In the calculated order, spins are opposed in all of the V–V pairs at 2.77 Å. The real crystal's pattern can be another.", "It isn't an altermagnet, since a translation takes one spin's atoms to the other's, which makes the two spins' bands the same at every k-point. None of the orders that were searched is one."]}}